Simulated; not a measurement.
{"formula": "CuHg2AlS4", "space_group": "I-4", "property": "vacancy", "of": {"defect": "Cu vacancy", "charge": 0}, "method": {"name": "r²SCAN supercell, relaxed in a fixed cell", "program": "dft", "known_error": "In 25 pure metals the vacancy's energy was 0.3 eV from the measured one on average and up to 1.1 eV off, and five vacancies other than O's in compounds with a gap were 0.2 to 1.1 eV too low; no alloy or metallic compound was checked, and of magnetic compounds only two oxides, whose O vacancies were 0.3 and 0.9 eV too high."}, "notes": ["It is in a supercell of 64 atoms that repeats every 11.3 Å.", "In the compound the chemical potential of Cu is at most its element's, and wherever it is lower, the vacancy costs less by as much.", "This functional tends to spread holes that may really be localised, with a distortion and a deep level, and no starting structure was made to localise a single one.", "Only the neutral defect was calculated, though in a crystal with a gap a charged one may cost less.", "The values leave out spin–orbit coupling.", "The remaining notes are on the crystal's structure and ground state.", "r²SCAN puts Cu's and Ag's filled d levels too high, so such a compound's gap is typically 0.6 to 1.1 eV too narrow, and can close."], "caution": "Some of these results are doubtful; see the notes after them.", "structure": {"cell": {"a": 5.648, "c": 10.938}, "sites": [["Cu", "2a", 0, 0, 0], ["Hg", "2b", 0, 0, 0.5], ["Hg", "2c", 0, 0.5, 0.25], ["Al", "2d", 0, 0.5, 0.75], ["S", "8g", 0.2057, 0.2531, 0.8745]], "relaxed_in": "r²SCAN", "starting_structure": "a calculated one from the Alexandria database"}, "values": {"formation_energy_with_its_atom_put_in_its_element_eV": 0.87, "the_same_with_no_atom_moved_eV": 1.06, "element_as": "fcc Cu (space group Fm-3m)", "change_of_net_moment_muB": null}, "ground_state": {"method": "r²SCAN", "program": "dft", "energy_above_hull_meV_per_atom": 16, "magnetic_order": "none"}, "notes_on_the_results": {"notes": ["Relaxing moves the nearest atoms: 4 S by 0.05 Å inwards.", "It has no moment in this cell, where both spins share an odd number of electrons equally, though a lone vacancy would have at least one unpaired. The crystal's gap in r²SCAN is 0.50 eV, and the vacancy leaves 1.0 holes in the valence band or near it. Electrons or holes crowd the band of so small a cell, and an estimate of that, 0.18 eV, has been taken off the energy. Even so, the vacancy's energy can lie 0.5 eV from a lone one's.", "A learned potential (PET-OMat) gave DFT its first guess, and found no other low minimum by pushing the atoms around this vacancy. Two further starting structures for DFT had a new bond between two of the vacancy's anions. Those gave no clearly lower form."]}, "run_times": {"this_property": ["The learned potential PET-OMat, relaxations of a supercell with a vacancy (63 atoms, 1 defect position): 37 s on 16 vCPUs (AMD EPYC).", "r²SCAN relaxation in a fixed cell, 4 runs (2×2×2 k-mesh): from 17 s (64 atoms, 5 steps) to 60 s (63 atoms, 8 steps) on 16 vCPUs, summing to 2.5 min.", "r²SCAN single point, 8 runs (63 atoms): from 19 s to 70 s (both of those: 2×2×2 k-mesh, spin-polarised) on 16 vCPUs, summing to 5.8 min.", "r²SCAN single point (8 atoms, 4×4×4 k-mesh): 6 s on 4 vCPUs (Intel Xeon 6975P-C).", "Together these used 2.4 vCPU-hours.", "Its runs, timed or not, include those on the perfect crystal, but not any shared ones behind its element's energy."]}}